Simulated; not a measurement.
{"material": "amorphous SiO₂/largely crystalline HfO₂ with an oxide layer of 75% Sn and 25% La", "family": "dipole layers between amorphous silica and largely crystalline hafnia", "design": {"dopant": "Sn", "codopant": "La", "share": 25}, "added_cations_1e14_per_cm2": {"La": 1.81, "Sn": 5.44}, "method": "Learned potentials made this structure. NEP89 quenched the two films, and PET-MAD relaxed them, and then, with every mass set to 25 u, melted the middle of the stack at 5000 K, held it at 3200 K for 4.5 ps, cooled it to 1400 K in 9 ps and then to 100 K, and relaxed it. r²SCAN at 500 eV (PAW, Γ point, dipole correction) then relaxed it for up to 12 steps, towards 0.12 eV/Å. Atoms tagged 0 stayed where the potentials put them, and those tagged 2 moved as one body. The undoped stacks' and crystalline oxides' values were calculated beforehand in the DFT code, with the same PAW files. A threshold shift is the vacuum step of a blank, which is the same stack with a layer of HfO₂, less this stack's.", "check_against_measurements": "This method missed its check: for six elements, differences between mean shifts were 0.32 V off, where 0.25 was allowed and predicting no change gives 0.44. That supports a large change's direction, and not its size. The other quantities are unchecked. No measured shift was compared for Sn.", "limits": "There is no silicon channel, gate metal or fixed charge, and the layer was put at the interface by hand. The potentials have no explicit long-range electrostatics. PET-MAD's energies favour large dipoles more than r²SCAN's do, so it probably exaggerates differences between layers. The slab's free faces can set its gap. The melt's height is fixed by an assumed volume for each oxide, which the added thickness mostly repeats.", "note": "This is one small glass. Its step scatters from glass to glass by 0.6 to 1.2 V, depending on the layer, so only the mean of many is a prediction. A state's shares are as the DFT code divides it among the atoms, and another division would give other shares.", "zero_of_the_shifts": "The blank only adds HfO₂ to HfO₂, which should shift nothing, yet its vacuum step lies 0.26 ± 0.05 V from that of the stack with no layer, for an unknown cause. So the zero of these shifts is unsure by about that much, and those from the blank were mostly more negative than the measured ones. This layer's mean shift is negative from the blank and positive from the stack with no layer, so the calculation doesn't show which way it moves a threshold.", "threshold_shift_of_all_cells_V": {"mean": -0.218, "standard_error": 0.074, "cells": 124, "mean_from_the_stack_with_no_layer": 0.048}, "r2SCAN": {"vacuum_step_hafnia_less_silica_eV": -0.311, "slab_gap_eV": 2.399, "highest_filled_state_shares": {"O": 0.95, "Si": 0.0, "Hf": 0.05, "Sn": 0.0, "La": 0.0}, "lowest_empty_state_shares": {"O": 0.59, "Si": 0.02, "Hf": 0.03, "Sn": 0.35, "La": 0.01}, "threshold_shift_V": -1.511, "largest_force_left_eV_per_angstrom": 0.092, "dopants": {"La": {"effective_coordination_number": 5.05, "oxygen_bond_angstrom": 2.42, "share_of_its_oxygens_on_Si": 0.0, "share_of_its_oxygens_on_Hf": 0.82}, "Sn": {"effective_coordination_number": 4.42, "oxygen_bond_angstrom": 2.004, "share_of_its_oxygens_on_Si": 0.29, "share_of_its_oxygens_on_Hf": 0.71}}, "Si_O_Si_bridges": 43, "oxygens_on_one_Si": 10, "O_O_bonds": 0}, "structure_from_the_learned_potentials": {"cell_angstrom": [10.5, 10.5, 30.0], "elements": "O O Si O O O O O O Si Si Si Si O O Si O Si O O O Si Si O O Si O O Si O O O O Si O Si Si O O Si O O O O O O O O Si O O O Si O O O O Si Si Si Si O Si Si O O O O O Si O O Hf O O Hf O Hf Hf O O O Hf Hf O O Hf O Hf O Hf O O O Hf O Hf O O O O O Hf O O O O O O O O O O O O O O O O Hf O O Hf Hf O O O Hf O O Hf Hf O O O Hf O O Hf Hf O Hf Hf Hf O Sn O Sn O Sn La O O Sn O O O Sn O O O O O O Sn La O", "tags": "11001001010010001110111011101010100111100110100101100101011000010011101021212121212121112222221211111221222211121111211111121122221122221221212211111111111111111111111", "positions_angstrom": [[0.414, 2.637, 12.722], [4.29, 8.643, 10.094], [0.344, 5.976, 6.426], [9.718, 9.804, 5.615], [4.478, 2.122, 10.358], [4.152, 6.838, 8.113], [7.251, 0.693, 5.499], [8.073, 5.685, 9.399], [0.529, 8.757, 7.734], [6.697, 10.203, 11.619], [0.458, 9.596, 9.106], [3.5, 6.407, 6.686], [5.682, 5.213, 12.054], [6.832, 5.11, 6.976], [0.654, 3.058, 8.158], [5.507, 4.121, 6.845], [6.747, 10.321, 10.008], [9.445, 8.926, 11.453], [0.212, 9.576, 12.257], [6.113, 8.684, 8.119], [1.943, 2.263, 10.341], [5.339, 3.402, 9.91], [8.522, 5.927, 10.958], [4.323, 5.068, 6.23], [2.923, 8.118, 12.213], [10.02, 6.61, 19.085], [4.648, 3.643, 15.626], [5.189, 3.599, 8.353], [0.653, 2.087, 9.421], [5.562, 2.706, 5.973], [7.121, 5.911, 11.788], [8.28, 10.356, 7.703], [6.412, 1.156, 12.312], [6.818, 10.139, 8.386], [4.544, 0.043, 5.583], [3.459, 7.104, 13.347], [3.189, 1.78, 11.25], [5.589, 9.313, 12.414], [9.586, 9.344, 9.898], [5.759, 1.071, 6.136], [3.595, 9.379, 7.734], [2.244, 6.306, 13.984], [6.833, 3.051, 10.482], [9.48, 6.137, 7.356], [4.681, 6.142, 12.872], [8.721, 3.647, 7.707], [3.735, 7.748, 5.724], [1.696, 9.046, 10.005], [0.486, 8.895, 6.1], [9.859, 2.358, 10.35], [9.268, 7.31, 11.389], [1.92, 6.02, 6.904], [4.563, 8.34, 8.538], [8.426, 2.714, 12.518], [1.916, 9.595, 5.655], [4.93, 4.779, 10.678], [0.292, 7.362, 5.53], [2.996, 9.127, 10.957], [6.9, 2.666, 12.078], [8.717, 0.44, 6.231], [3.476, 9.358, 6.105], [0.119, 4.393, 5.948], [10.071, 3.192, 6.942], [9.74, 3.193, 11.735], [9.642, 1.796, 6.23], [0.574, 0.648, 8.73], [0.142, 7.582, 15.64], [3.112, 6.016, 16.734], [8.218, 6.019, 15.422], [8.234, 5.179, 7.844], [8.142, 9.64, 12.081], [5.866, 0.78, 7.732], [6.49, 5.795, 22.974], [2.684, 8.265, 17.605], [4.741, 6.909, 22.683], [3.116, 2.507, 14.621], [6.488, 4.422, 24.446], [4.714, 4.281, 20.353], [1.242, 3.132, 24.074], [5.873, 8.211, 19.564], [2.992, 4.423, 24.445], [1.133, 0.049, 18.703], [8.241, 8.382, 24.07], [6.265, 1.596, 19.396], [1.243, 9.637, 22.487], [6.274, 0.294, 20.857], [8.241, 3.948, 20.258], [3.066, 8.182, 20.203], [2.99, 5.795, 22.972], [2.99, 9.672, 24.446], [9.991, 0.549, 22.97], [9.991, 4.425, 24.447], [2.991, 1.982, 24.501], [6.491, 7.232, 24.499], [1.411, 9.509, 20.414], [1.242, 4.386, 22.49], [3.478, 3.974, 17.265], [10.198, 0.2, 20.834], [10.35, 3.042, 20.042], [9.813, 1.37, 17.206], [1.877, 4.027, 15.629], [8.239, 4.387, 22.491], [8.241, 3.131, 24.074], [6.521, 5.61, 20.774], [9.991, 1.984, 24.498], [2.99, 7.231, 24.496], [4.741, 1.66, 22.684], [9.991, 7.235, 24.498], [9.764, 0.106, 14.768], [6.347, 3.117, 20.693], [4.578, 5.694, 18.784], [8.239, 9.636, 22.486], [0.598, 7.674, 19.738], [9.716, 5.569, 20.34], [3.284, 2.884, 20.696], [4.678, 0.292, 18.798], [8.24, 6.911, 22.682], [2.87, 5.552, 20.84], [7.211, 9.496, 15.185], [2.48, 6.646, 18.957], [2.958, 0.172, 20.918], [6.66, 1.327, 17.3], [8.278, 0.708, 16.033], [6.49, 0.546, 22.973], [4.719, 1.104, 14.778], [6.148, 7.002, 16.923], [9.99, 9.675, 24.44], [1.242, 8.382, 24.07], [4.74, 9.633, 22.489], [1.242, 1.663, 22.683], [6.604, 6.547, 18.938], [1.642, 3.81, 20.536], [4.742, 4.384, 22.488], [6.492, 1.982, 24.5], [6.491, 9.673, 24.445], [4.741, 8.379, 24.072], [4.693, 9.643, 16.326], [8.24, 1.663, 22.682], [2.99, 0.546, 22.974], [4.69, 1.035, 16.946], [1.24, 6.912, 22.681], [4.663, 9.525, 20.396], [9.99, 5.797, 22.974], [4.742, 3.131, 24.072], [9.595, 4.773, 11.418], [4.331, 7.706, 16.624], [0.558, 6.123, 17.893], [8.549, 7.742, 16.182], [2.945, 1.997, 16.78], [1.29, 5.963, 15.724], [7.032, 4.148, 16.055], [1.908, 0.831, 14.529], [2.159, 4.458, 18.717], [10.032, 1.256, 19.156], [3.242, 2.557, 12.652], [4.891, 3.025, 18.456], [7.568, 4.608, 18.515], [0.35, 0.743, 13.324], [7.952, 2.423, 15.174], [6.043, 3.816, 12.875], [4.182, 8.019, 14.547], [8.61, 7.121, 18.437], [8.202, 1.999, 19.471], [3.096, 0.17, 11.492], [5.419, 9.752, 14.356], [0.926, 9.904, 16.485], [9.095, 9.406, 17.023]]}, "structure_after_r2SCAN": {"cell_angstrom": [10.5, 10.5, 30.0], "elements": "O O Si O O O O O O Si Si Si Si O O Si O Si O O O Si Si O O Si O O Si O O O O Si O Si Si O O Si O O O O O O O O Si O O O Si O O O O Si Si Si Si O Si Si O O O O O Si O O Hf O O Hf O Hf Hf O O O Hf Hf O O Hf O Hf O Hf O O O Hf O Hf O O O O O Hf O O O O O O O O O O O O O O O O Hf O O Hf Hf O O O Hf O O Hf Hf O O O Hf O O Hf Hf O Hf Hf Hf O Sn O Sn O Sn La O O Sn O O O Sn O O O O O O Sn La O", "tags": "11001001010010001110111011101010100111100110100101100101011000010011101021212121212121112222221211111221222211121111211111121122221122221221212211111111111111111111111", "positions_angstrom": [[0.305, 2.562, 12.732], [4.265, 8.598, 10.095], [0.344, 5.976, 6.426], [9.718, 9.804, 5.615], [4.384, 2.03, 10.276], [4.152, 6.838, 8.113], [7.251, 0.693, 5.499], [8.044, 5.65, 9.401], [0.529, 8.757, 7.734], [6.591, 10.141, 11.623], [0.458, 9.596, 9.106], [3.5, 6.407, 6.686], [5.563, 5.121, 12.06], [6.832, 5.11, 6.976], [0.654, 3.058, 8.158], [5.507, 4.121, 6.845], [6.696, 10.301, 10.006], [9.358, 8.894, 11.431], [0.114, 9.527, 12.258], [6.113, 8.684, 8.119], [1.873, 2.212, 10.398], [5.261, 3.322, 9.903], [8.389, 5.89, 10.985], [4.323, 5.068, 6.23], [2.844, 8.003, 12.186], [9.777, 6.356, 19.108], [4.438, 3.39, 15.689], [5.189, 3.599, 8.353], [0.621, 2.087, 9.427], [5.562, 2.706, 5.973], [6.95, 5.904, 11.747], [8.28, 10.356, 7.703], [6.229, 1.085, 12.3], [6.818, 10.139, 8.386], [4.544, 0.043, 5.583], [3.297, 6.962, 13.337], [3.147, 1.696, 11.25], [5.524, 9.201, 12.417], [9.575, 9.313, 9.881], [5.759, 1.071, 6.136], [3.595, 9.379, 7.734], [2.06, 6.188, 13.962], [6.742, 2.984, 10.503], [9.48, 6.137, 7.356], [4.519, 5.988, 12.896], [8.721, 3.647, 7.707], [3.735, 7.748, 5.724], [1.674, 9.016, 10.004], [0.486, 8.895, 6.1], [9.805, 2.396, 10.308], [9.133, 7.282, 11.381], [1.92, 6.02, 6.904], [4.563, 8.34, 8.538], [8.348, 2.488, 12.477], [1.916, 9.595, 5.655], [4.799, 4.66, 10.703], [0.292, 7.362, 5.53], [2.968, 9.056, 10.967], [6.804, 2.567, 12.092], [8.717, 0.44, 6.231], [3.476, 9.358, 6.105], [0.119, 4.393, 5.948], [10.071, 3.192, 6.942], [9.63, 3.125, 11.746], [9.642, 1.796, 6.23], [0.574, 0.648, 8.73], [0.022, 7.378, 15.665], [2.892, 5.777, 16.752], [8.125, 5.746, 15.511], [8.234, 5.179, 7.844], [8.07, 9.645, 12.052], [5.866, 0.78, 7.732], [6.196, 5.544, 23.015], [2.464, 8.053, 17.597], [4.447, 6.658, 22.724], [2.958, 2.312, 14.604], [6.194, 4.171, 24.487], [4.418, 4.036, 20.401], [0.948, 2.881, 24.115], [5.582, 8.003, 19.495], [2.697, 4.172, 24.486], [0.862, -0.175, 18.761], [7.947, 8.131, 24.111], [5.991, 1.367, 19.446], [0.949, 9.386, 22.528], [5.984, 0.05, 20.89], [7.954, 3.719, 20.312], [2.799, 7.95, 20.205], [2.695, 5.544, 23.013], [2.696, 9.421, 24.487], [9.697, 0.298, 23.011], [9.696, 4.174, 24.488], [2.697, 1.731, 24.542], [6.197, 6.981, 24.54], [1.135, 9.26, 20.468], [0.948, 4.135, 22.531], [3.192, 3.703, 17.299], [9.908, -0.059, 20.871], [10.064, 2.809, 20.087], [9.56, 1.15, 17.272], [1.665, 3.811, 15.588], [7.945, 4.136, 22.532], [7.947, 2.88, 24.115], [6.239, 5.38, 20.8], [9.697, 1.732, 24.539], [2.696, 6.98, 24.538], [4.447, 1.409, 22.725], [9.697, 6.984, 24.539], [9.591, -0.003, 14.803], [6.054, 2.882, 20.739], [4.292, 5.48, 18.861], [7.945, 9.385, 22.527], [0.336, 7.432, 19.76], [9.433, 5.337, 20.361], [2.98, 2.652, 20.755], [4.412, 0.066, 18.82], [7.946, 6.66, 22.724], [2.566, 5.322, 20.869], [7.038, 9.352, 15.156], [2.235, 6.421, 18.974], [2.68, -0.08, 20.947], [6.435, 1.118, 17.339], [8.04, 0.493, 16.059], [6.196, 0.295, 23.014], [4.494, 0.865, 14.797], [5.863, 6.637, 16.919], [9.696, 9.424, 24.481], [0.948, 8.131, 24.111], [4.446, 9.382, 22.53], [0.948, 1.412, 22.724], [6.297, 6.306, 18.96], [1.356, 3.59, 20.577], [4.448, 4.133, 22.529], [6.197, 1.731, 24.541], [6.197, 9.422, 24.486], [4.447, 8.128, 24.113], [4.572, 9.402, 16.374], [7.946, 1.412, 22.723], [2.696, 0.295, 23.015], [4.474, 0.803, 16.978], [0.946, 6.661, 22.722], [4.387, 9.296, 20.425], [9.696, 5.546, 23.015], [4.448, 2.88, 24.113], [9.394, 4.713, 11.531], [4.115, 7.487, 16.644], [0.31, 5.88, 17.91], [8.51, 7.436, 16.301], [2.704, 1.739, 16.763], [1.126, 5.744, 15.695], [6.817, 3.918, 16.102], [1.726, 0.681, 14.473], [1.904, 4.201, 18.746], [9.749, 1.02, 19.223], [3.222, 2.468, 12.65], [4.594, 2.789, 18.506], [7.287, 4.371, 18.563], [0.122, 0.676, 13.351], [7.692, 2.181, 15.158], [6.012, 3.757, 12.891], [4.017, 7.854, 14.549], [8.373, 6.875, 18.43], [7.924, 1.763, 19.543], [3.084, 0.089, 11.505], [5.256, 9.556, 14.368], [0.757, 9.801, 16.522], [8.932, 9.185, 17.014]]}, "run_times": ["melt and quench of 2 cells with the learned potential PET-MAD, 64 runs (167 atoms): 2,199 to 6,487 s each on 4 vCPUs (AMD EPYC, Intel Xeon).", "r²SCAN relaxation, 127 runs (167 atoms): 126 to 1,233 s each on 16 vCPUs (AMD EPYC, Intel Xeon).", "HSE06 single point, 4 runs (167 atoms): 661 to 1,401 s each on 16 vCPUs (AMD EPYC, Intel Xeon)."]}